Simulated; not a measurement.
{"formula": "CuBO2", "space_group": "I-42d", "property": "point defect", "of": {"defect": "Cl on O's site"}, "method": {"name": "r²SCAN supercell at one k-point, searched from several starting structures in PBEsol, corrected for its size, and set against HSE06's band edges", "program": "VASP 6.6.1, with our DFT code for the band edges and the permittivity, and pydefect 0.10.1 for the correction"}, "notes": ["Charges from +1 to −1 were calculated, in a supercell of 104 atoms whose images lie 9.7 Å apart. There, at one mean-value k-point, away from Γ, VASP relaxed eleven defect structures with PBEsol, and then, with r²SCAN, the best at each charge that the defect held. A relaxation stops, often at its first step in the second functional, once it is predicted to gain under 4 meV more in the first or 8 meV in the second, and that gain is counted. One that runs out of steps may have up to 50 meV left. The size correction (after Kumagai and Oba) uses a static permittivity of 9.9 to 11.2 by axis.", "The remaining notes are on the crystal's structure and ground state.", "r²SCAN binds monovalent Cu in oxides too weakly against divalent Cu and the metal, by about 0.1 eV for each Cu atom in our test against measurement. So it makes Cu₂O unstable against CuO and Cu, though the real one is stable.", "r²SCAN puts Cu's and Ag's filled d levels too high, so such a compound's gap is typically 0.8 to 1.5 eV too narrow, and can close."], "caution": "Some of these results are doubtful; see the notes after them.", "values": {"host_band_gap_eV": 2.9, "stable_charges": [1, 0], "transition_levels": [{"charges": "+1/0", "above_valence_band_eV": 2.84, "below_conduction_band_eV": 0.07, "kind": "shallow donor"}], "formation_energy_with_fermi_level_at_valence_band_top_eV": {"+1": 2.18, "0": 5.02}, "formation_energy_with_fermi_level_in_mid_gap_eV": 3.63, "growth_for_these_energies": {"favours_the_defect": "most", "chemical_potentials_from_elements_at_0_K_eV": {"Cl": -1.21, "O": -1.86}, "in_equilibrium_with": ["the phases into which the crystal would decompose, in its place", "elemental Cu", "solid CuB₂O₄ from the Materials Project", "solid Cu₃B₇O₁₃Cl (structure by analogy)"]}}, "structure": {"cell": {"a": 4.326, "c": 6.856}, "sites": [["Cu", "4a", 0, 0, 0], ["B", "4b", 0, 0, 0.5], ["O", "8d", 0.3694, 0.25, 0.125]], "relaxed_in": "r²SCAN", "starting_structure": "a guess, made by putting other elements into a known structure and scaling its cell"}, "ground_state": {"method": "r²SCAN", "program": "our DFT code", "energy_above_hull_meV_per_atom": 232, "magnetic_order": "none"}, "notes_on_the_results": {"notes": ["Aligned by the mean electrostatic potential, HSE06's valence-band top lies 1.43 eV below r²SCAN's, and its conduction-band bottom 0.35 eV above r²SCAN's, whose gap is 1.12 eV with the supercell's settings. Unless it is said below, a deep level stays put while those edges move, so its depth changes by that edge's shift.", "The level (+1/0) is shallow: no deeper state of its electron was found by a search that began in PBEsol, and a hydrogen-like model with a calculated band mass of 0.53 free-electron masses binds it by roughly 0.068 eV. No negative state was found to be stable in the gap (though the crossing (+1/−1) lies only 0.14 eV inside the conduction band).", "At a charge of +1, it has 2 B at 2.05 Å and 4 Cu at 2.19 to 2.89 Å, where O had 2 B at 1.49 Å and 4 Cu at 2.11 to 2.85 Å, and lies 0.3 Å off the site.", "At a charge of −1 it or the atoms near it can rearrange, but the best such structure that was found misses being stable by 0.35 eV where it comes nearest: it has 1 B at 1.83 Å and 3 Cu at 2.15 to 2.69 Å, where O had 2 B at 1.49 Å and 3 Cu at 2.11 to 2.85 Å (of which 1 B is now 2.70 Å away), and lies 0.3 Å off the site, and one B atom has moved 1.0 Å away from the defect's site.", "These energies put the crystal 232 meV per atom above its competing phases of other formulas, so it is taken as level with them, which narrows the chemical potentials' range or fixes them.", "At a charge of −1 the extra electrons spread widely from each of the search's usual starting structures that settled in PBEsol, whose conduction band lies too low. So three distorted starting structures were relaxed again at a k-point where that band lies 0.92 eV higher. None gave a settled structure with those electrons localised in the gap. A DX centre isn't ruled out.", "These numbers aren't settled, and are only for information. With the Fermi level at the valence-band top, the formation energy came out at 8.28 eV at a charge of −1.", "Cl₂ and O₂ are taken as no richer than at 1000 K and 1 bar, and all else is at 0 K. No growth is in equilibrium with so unstable a crystal. Its own atoms' chemical potentials are on average 0.23 eV higher than those that are used, and one element's may be many times that, which would shift the formation energies, but not the levels. The supercell's shape and volume were held, and the strain around this Cl reaches its images, so the formation energies may be too high or too low.", "Only the nearest neighbours are listed, so longer bonds may be left out. HSE06 often makes so wide a gap too narrow, by a few tenths of an eV or, in the widest, by over 2 eV, so levels may lie further from one edge or both than is given, and one just inside the true gap may be missed. The edges' error also passes into the formation energies of charged states, and of those with a shallow or localised carrier."], "on_the_method": {"known_error": "Twenty donors' levels were 0.15 eV from measured ones on average, but the seven deeper than 0.1 eV were 0.4 off and the worst 1.4; formation energies were 0.5 eV off for Schottky and Frenkel pairs, nearly all in halides, and a like calculation of neutral oxygen vacancies was 0.8 eV off."}}, "run_times": {"this_property": ["Our DFT code, r²SCAN single point (8 atoms, 128 k-points): 5 s on 4 vCPUs (AMD EPYC).", "Our DFT code, HSE06 single point with band energies (8 atoms, 245 k-points, bands at 1 k-point): 13 min on 16 vCPUs (AMD EPYC).", "Our DFT code, r²SCAN single point with band energies (8 atoms, 7×7×7 k-mesh, bands at 4 k-points): 8 s on 4 vCPUs (AMD EPYC).", "Our DFT code, r²SCAN DFPT Γ-point phonons, permittivity and Born charges with their ground state (8 atoms, 7×7×7 k-mesh, further k-points of its own for the field's response): 22 s on 16 vCPUs (AMD EPYC).", "pydefect, finite-size charge corrections, 10 runs: 1 to 3 s each on 4 vCPUs, summing to 20 s.", "Its runs, timed or not, include those on the perfect crystal, and any on an element, but not those behind its hull of competing phases."]}}